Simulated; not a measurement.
{"formula": "V2FeB2", "space_group": "P4/mbm", "property": "optical response and colour of a metal", "method": {"name": "r²SCAN", "program": "dft", "known_error": "In our tests on 21 metals, its reflectance near 633 nm missed the measured one by 4 percentage points in the median, but by 19 to 28 in copper, TiN and AuAl₂, and in an earlier test by 38 in VN."}, "notes": ["The spectrum is that of independent particles, without local fields or spin–orbit coupling. The free electrons' damping isn't calculated, but taken as 0.1 eV. The transitions between bands are smeared by 0.1 eV, and their lifetimes, which would smooth peaks and dips, are left out.", "A reflectance is a flat surface's at normal incidence, and the colour is that of its mirror reflection in daylight. They and ε are means over polarisations. The film is free-standing and has that mean ε, and the sunlight is AM1.5G. The sphere is far smaller than the wavelength, and a value for a range is a mean over photon energy.", "These are the figures of the magnetic order that is given, and can change much with that order. The plasma energy and colour can be far off if the moments are false.", "The lowest plasmon is taken as the first energy at which ε₁ rises through zero with an ε₂ under 2, or under 5 if that zero is sharp. The strongest peak of energy loss can lie far higher. Over 8 eV ε₁ often grazes zero, so the plasmon can be many eV wide, and another zero could have counted. Its energy hasn't been tested against measurement.", "The remaining notes are on the crystal's structure and ground state.", "r²SCAN puts the magnetic metals Cr, Fe and Co too low in energy beside many of their compounds, so one that has been made can seem unstable, most of all where that element is among its competing phases.", "r²SCAN can give a metal moments that are too large, or that the real one lacks, and can choose the wrong order."], "structure": {"cell": {"a": 5.56, "c": 3.032}, "sites": [["V", "4g", 0.178, 0.678, 0], ["Fe", "2b", 0, 0, 0.5], ["B", "4h", 0.3879, 0.8879, 0.5]], "relaxed_in": "r²SCAN", "starting_structure": "a calculated one from the Alexandria database"}, "values": {"unscreened_plasma_energy_of_free_electrons_eV": 2.92, "least_unscreened_plasma_energy_over_polarisations_eV": 2.83, "polarisation_of_plasmon_and_onset": "none, as they are those of the mean ε", "lowest_plasmon_eV": 23.41, "interband_onset_eV": null, "reflectance_percent": {"450 nm": 52, "550 nm": 52, "633 nm": 55, "650 nm": 56}, "permittivity_at_633_nm": {"ε1": 2.3, "ε2": 24}, "interband_ε2": {"0.5 eV": 66, "0.75 eV": 47, "1 eV": 40, "1.25 eV": 36, "1.5 eV": 32, "2 eV": 23, "3 eV": 18, "5 eV": 11}, "colour_CIELAB": {"L*": 78, "a*": 1, "b*": 1, "C*": 2}, "sunlight_absorbed_by_an_opaque_piece_percent": 43, "daylight_through_a_10_nm_film_percent": 20, "width_of_hyperbolic_range_eV": 0.0, "absorption_of_a_small_sphere_in_water_um2_per_um3": {"400 to 700 nm": 12, "700 to 1350 nm": 4.1}, "mean_interband_ε2_from_800_to_2500_nm": 42}, "ground_state": {"method": "r²SCAN", "program": "dft", "energy_above_hull_meV_per_atom": 51, "magnetic_order": "antiferromagnetic"}, "notes_on_the_results": {"notes": ["The free electrons' plasma energy is 2.92 eV (2.8 across c and 3.1 along c). The mean ε₁ first rises through zero at 0.56 eV, but with an ε₂ of 66 that is too damped to count as a plasmon. The lowest zero that is sharp, or has little loss, is the plasmon at 23.41 eV.", "The mean ε₂ of the transitions between bands is already over 1 at 0.3 eV, the lowest energy that is looked at, so no onset is given. A clear window, in which it stays under 1 just above the plasmon, is looked for only where the plasmon lies under 5 eV.", "At 633 nm, depending on the polarisation, it reflects 57% across c and 52% along c, a contrast of 5 points.", "The absorption of a small sphere of it in water has no strong, clear peak between 0.5 and 5 eV, but rises to 48 μm² per μm³ by 5 eV. The sphere's plasmon needs ε₁ near −3.5 and a small ε₂.", "From 3.51 eV to 3.95 eV, ε₁ is negative for one polarisation and positive for another, and that is the widest of several such stretches. But to count as hyperbolic it has to be larger in size than ε₂ in both, and no such range is 0.05 eV wide. Within that stretch it comes nearest at 3.68 eV, where ε is −1.2 + 15i across c and 2.9 + 18i along c."]}, "run_times": {"this_property": ["r²SCAN single point with independent-particle optics (10 atoms, 980 k-points, 490-point k-mesh for the optics, 113 bands, k·p interpolation between the k-points, spin-polarised): 75 s on 16 vCPUs (Intel Xeon)."]}}